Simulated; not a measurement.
{"formula": "IrZn4", "space_group": "Im-3m", "property": "orbital make-up of the electronic states", "method": {"name": "r²SCAN, with Löwdin's projections of the states", "program": "our DFT code", "known_error": "In our tests on 61 crystals, our DFT code and VASP agreed within 0.05 eV on a centre and 1 point on a share nine times in ten, but another choice of orbitals often changes a share by 10 to 60% of itself, and typically moves a centre by 0.1 eV, or by 0.3 for an early metal's d and 0.7 for a metal's p."}, "notes": ["Our DFT code projects the states on free atoms' orbitals, made orthogonal by Löwdin's method, and our own script averages over energy, so counts and shares are approximate.", "A shell's centre is the mean energy of the middle 80% of its filled states, over all its element's atoms, and its marks are the means around their 10% and 90% points. Its count includes its share of the bonds, so a formally empty shell has one too.", "In our tests against measurement (in arXiv:1505.05245 and arXiv:2007.11150), r²SCAN put the d states of Zn and Cd 1.6 to 3.2 eV too high.", "Energies are from the Fermi level, and states are counted down to −12 eV, or −17 for Zn 3d. A shell may have gaps between its marks, so its centre is a mean and needn't be a level. Weight in a distant band can pull a mark far out, and the centre too.", "Densities of states are of both spins, and are converged to about 5%, except beside narrow peaks and in dips. Those at the Fermi level are averaged over about 0.1 eV, so beside a steep edge they take in its tail.", "These states are calculated without spin–orbit coupling, which would split Ir 5d."], "caution": "Some of these results are doubtful; see the notes after them.", "values": {"filled_shells": {"Ir 5d": {"electrons_per_atom": 8.7, "centre_eV": -2.47, "lower_mark_eV": -5.2, "upper_mark_eV": -1.5}, "Zn 3d": {"electrons_per_atom": 10.0, "centre_eV": -6.84, "lower_mark_eV": -7.3, "upper_mark_eV": -6.4}}, "states_at_the_fermi_level_per_eV_per_atom": 0.48, "mean_states_per_eV_per_atom_in_ranges_from_the_fermi_level": {"−1.5 to 0 eV": 0.33, "−0.3 to 0 eV": 0.36, "0 to 0.3 eV": 0.51, "0 to 1.5 eV": 0.17}, "shares_at_the_fermi_level_percent": {"Ir 5d": 13, "Zn 3d": 2, "the rest": 85}, "states_at_the_fermi_level_per_eV_per_atom_of_its_element": {"Ir 5d": 0.32, "Zn 3d": 0.01}}, "structure": {"cell": {"a": 5.709}, "sites": [["Ir", "2a", 0, 0, 0], ["Zn", "8c", 0.25, 0.25, 0.25]], "relaxed_in": "r²SCAN", "starting_structure": "a calculated one from the Alexandria database"}, "ground_state": {"method": "r²SCAN", "program": "our DFT code", "energy_above_hull_meV_per_atom": 102, "magnetic_order": "none"}, "notes_on_the_results": {"notes": ["Within 1.5 eV of the Fermi level the density of states, per eV and atom and averaged over about 0.1 eV, is highest (0.72) at the lower end of that range. Unaveraged, it is under 0.002, as in a gap or a very light band, from about +0.67 to +1.12 eV.", "The rest of the states lies in shells that aren't named, such as most elements' outer s, or in no orbital, as between the atoms. At the Fermi level it is so large that the named shells are a poor description. Most metals' empty p shells aren't projected on, so their neighbours' counts and shares take in part of that weight.", "The remaining notes are on the crystal's structure and ground state.", "The crystal lies 102 meV per atom above another structure of this formula, one built by analogy with a form of LiZn₄, in space group C2/c."]}, "run_times": {"this_property": ["Our DFT code, r²SCAN single point with density of states (5 atoms, 9×9×9 k-mesh, 16×16×16 k-mesh for the density of states): 11 s on 4 vCPUs (Intel Xeon)."]}}